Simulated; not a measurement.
{"formula": "YMg10Ag2", "space_group": "Fmmm", "property": "surface energy and work function", "of": {"face": "(0 1 1)", "terminations": ["half a plane of Mg, with Mg at 0.58 Å and Mg2Ag2 at 0.96 Å beneath it as cut", "half a plane of Mg, with YMg4 at 1.54 Å beneath it as cut"]}, "method": {"name": "r²SCAN on a slab", "program": "dft", "known_error": "In our r²SCAN tests, work functions were 0.2 eV too low on average and up to 0.7 (37 faces of 16 crystals), and five elements' mean surface energies within 21% of measurement; compounds' are untested."}, "notes": ["The surface stress is rough: in our test on one face of a metal, it went from 0.8 to 1.9 N/m with the mesh and the thickness.", "The cut leaves half of one plane on each side, and a face that ends in a whole plane can have very different values.", "The cut breaks 23.5 Mg–Mg (2.90 to 3.71 Å), 9.6 Y–Mg (3.46 to 3.81 Å), 8.7 Mg–Ag (2.84 to 2.93 Å) and 3.5 Y–Ag (3.82 Å) bonds per nm², for the two new faces together.", "The slab's two sides differ, so its energy and stress are their means, and any pair of numbers is in the order of the terminations.", "The slab is bare and stoichiometric. A learned potential (PET-OMat) chose its cut and starting positions, from which r²SCAN relaxed it, with its middle held. A reconstruction may have been missed, and no other thickness was tried."], "structure": {"cell": {"a": 5.731, "b": 14.164, "c": 14.131}, "sites": [["Y", "4a", 0, 0, 0], ["Mg", "8d", 0.25, 0, 0.25], ["Mg", "16m", 0, 0.11, 0.3975], ["Mg", "16m", 0, 0.1793, 0.1667], ["Ag", "8e", 0.25, 0.25, 0]], "relaxed_in": "r²SCAN", "starting_structure": "a calculated one from the Alexandria database", "slab": {"atoms": 78, "thickness_A": 15.0, "surface_cell": {"a": 10.0, "b": 11.46, "gamma": 90.0}}}, "values": {"mean_surface_energy_J_per_m2": 0.9, "work_function_eV": [3.8, 3.73], "mean_tensile_surface_stress_averaged_over_directions_N_per_m": 0.6, "outer_atoms_move_out_from_slab_middle_A": [{"Mg": -0.17}, {"Mg": -0.35}]}, "ground_state": {"method": "r²SCAN", "program": "dft", "energy_above_hull_meV_per_atom": 19, "magnetic_order": "none"}, "notes_on_the_results": {"notes": ["Another cut of this face gives 0.86 J/m², as the mean of its two sides."]}, "run_times": {"this_property": ["The learned potential PET-OMat, first guess at the structure, which DFT may not use (13 atoms): 5 s on 4 vCPUs (AMD EPYC).", "The learned potential PET-OMat, screening and relaxations of candidate slabs, 3 runs (at most 112 atoms): from 57 s (1 face) to 5.5 min (12 faces) on 16 vCPUs, summing to 7.7 min.", "r²SCAN relaxation in a fixed cell, 7 runs (cell with vacuum): from 30 s (26 atoms, 49 k-points, 3 steps) to 3.7 min (78 atoms, 16 k-points, 4 steps) on 16 vCPUs (Intel Xeon), summing to 9.2 min.", "r²SCAN single point, 12 runs: from 10 s (13 atoms, 10×10×10 k-mesh) to 2.1 min (39 atoms, 60 k-points, cell with vacuum) on 16 vCPUs, summing to 13 min.", "Together these used 7.9 vCPU-hours.", "These runs were for 7 cuts of its faces together."]}}